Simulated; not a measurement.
{"formula": "Sn(IO3)4", "space_group": "P-1", "property": "point defect", "of": {"defect": "N on O's site", "site": ["O", "2i", 0.2143, 0.0563, 0.2]}, "method": {"name": "r²SCAN+rVV10 supercell at one k-point, searched from several starting structures in PBEsol, corrected for its size, and set against HSE06's band edges", "program": "VASP 6.6.1, with our DFT code for the band edges and the permittivity, and pydefect 0.10.1 for the correction", "known_error": "Twenty-four acceptors' levels were 0.26 eV from measured ones on average, and mostly too deep; formation energies were 0.5 eV off for Schottky and Frenkel pairs, nearly all in halides, and a like calculation of neutral oxygen vacancies was 0.8 eV off."}, "notes": ["The remaining notes are on the crystal's structure and ground state.", "The gap in r²SCAN+rVV10 is typically 20 to 30% too narrow, by our tests."], "caution": "Some of these results are doubtful; see the notes after them.", "values": {"host_band_gap_eV": 4.21, "stable_charges": null, "transition_levels": [{"charges": "+3/+2", "above_valence_band_eV": 1.4, "below_conduction_band_eV": 2.81}, {"charges": "+2/+1", "above_valence_band_eV": null, "below_conduction_band_eV": null}, {"charges": "+1/0", "above_valence_band_eV": null, "below_conduction_band_eV": null}, {"charges": "0/-1", "above_valence_band_eV": 1.7, "below_conduction_band_eV": 2.51}], "formation_energy_with_fermi_level_at_valence_band_top_eV": {"+3": 0.94, "+2": 2.34, "+1": null, "0": 5.31, "-1": 7.01}, "formation_energy_with_fermi_level_in_mid_gap_eV": 4.91, "growth_for_these_energies": {"chemical_potentials_from_elements_at_0_K_eV": {"N": -1.03, "O": 0.0}, "in_equilibrium_with": ["N₂ gas at 1000 K and 1 bar", "solid I₂O₅ from the Materials Project"]}, "unpaired_electrons": {"+3": 0, "+2": 1, "+1": 0, "0": 1, "-1": 0}, "capture_of_a_carrier": {"charge_before": 0, "captures": "electron", "zero_phonon_line_eV": 2.51, "relaxation_energy_eV": 2.3, "mean_phonon_energy_meV": 45, "huang_rhys_factor": null, "classical_barrier_to_nonradiative_capture_eV": 0.0, "emission_peak_if_radiative_eV": null, "emission_width_at_300_K_eV": null}}, "structure": {"cell": {"a": 5.054, "b": 6.196, "c": 8.338, "alpha": 88.43, "beta": 88.81, "gamma": 89.26}, "sites": [["Sn", "1a", 0, 0, 0], ["I", "2i", 0.0142, 0.2946, 0.6544], ["I", "2i", 0.4969, 0.2293, 0.2598], ["O", "2i", 0.1435, 0.2515, 0.8605], ["O", "2i", 0.1585, 0.563, 0.6209], ["O", "2i", 0.2143, 0.0563, 0.2], ["O", "2i", 0.2672, 0.1377, 0.5533], ["O", "2i", 0.3057, 0.7996, 0.9261], ["O", "2i", 0.3479, 0.4818, 0.2094]], "relaxed_in": "r²SCAN+rVV10", "starting_structure": "a measured one from the Crystallography Open Database"}, "ground_state": {"method": "r²SCAN+rVV10", "program": "our DFT code", "energy_above_hull_meV_per_atom": 4, "magnetic_order": "none"}, "notes_on_the_results": {"notes": ["Charges from +3 to −1 were calculated, in a supercell of 68 atoms whose images lie 10.3 Å apart. There, at one mean-value k-point, away from Γ, VASP relaxed 19 defect structures with PBEsol, and then, with r²SCAN+rVV10, the best at each charge that the defect held. A relaxation stops, often at its first step in the second functional, once it is predicted to gain under 4 meV more in the first or 8 meV in the second, and that gain is counted. One that runs out of steps may have up to 50 meV left. The size correction (after Kumagai and Oba) uses a static permittivity of 8.3 to 13.5 by axis. Of three sites it is on the one that is lowest at a charge of −1, by 0.19 and 0.43 eV in PBEsol. Its other charges were started only there, and on another site its levels may differ. Of the six sites that O has, only three were calculated.", "Aligned by the mean electrostatic potential, HSE06's valence-band top lies 0.60 eV below r²SCAN+rVV10's, and its conduction-band bottom 0.29 eV above r²SCAN+rVV10's, whose gap is 3.32 eV with the supercell's settings. These values leave out spin–orbit coupling, which narrows the ground state's gap by 0.04 eV. Unless it is said below, a deep level stays put while those edges move, so its depth changes by that edge's shift.", "At a charge of −1, it has 1 I at 1.86 Å and 1 Sn at 2.03 Å, where O had 1 I at 1.88 Å and 1 Sn at 2.05 Å. At a charge of 0, with one unpaired electron and 86% of the atoms' spin on one O and one N, it has 1 O at 1.23 Å and 1 Sn at 2.17 Å, where O had 1 I at 1.88 Å and 1 Sn at 2.05 Å (of which 1 I is now 2.13 Å away), and lies 1.2 Å off the site, and one O atom has moved 1.1 Å off its site. At a charge of +2, with one unpaired electron and 80% of the atoms' spin on one N and one O, it has 1 O at 1.22 Å and 1 Sn at 2.23 Å, where O had 1 I at 1.88 Å and 1 Sn at 2.05 Å (of which 1 I is now 2.35 Å away), and lies 0.8 Å off the site, and one O atom has moved 1.0 Å towards the defect's site. At a charge of +3, it has 2 O at 1.22 to 1.34 Å, where O had 1 I at 1.88 Å and 1 Sn at 2.05 Å (of which 1 Sn is now 2.27 Å away and 1 I is now 3.14 Å away), and lies 2.0 Å off the site, and one O atom has moved 1.5 Å towards the defect's site.", "At a charge of +1 it or the atoms near it can rearrange, but the best such structure that was found misses being stable by 0.29 eV where it comes nearest: it has 1 O at 1.47 Å, 1 I at 2.01 Å and 1 Sn at 2.15 Å, where O had 1 I at 1.88 Å and 1 Sn at 2.05 Å, and lies 0.5 Å off the site, and one O atom has moved 0.9 Å towards the defect's site.", "By these energies the crystal can't form from I₂ and O₂ at 1000 K and 1 bar (−1.06 eV for I and −1.10 eV for O), so, of the growths that its competing phases allow, the one that needs the least of those gases is taken, whether or not it is the best. These energies put the crystal 4 meV per atom above its competing phases of other formulas, which is within the functional's error, so it is taken as level with them, which narrows the chemical potentials' range or fixes them.", "At a charge of 0 the defect can capture an electron from the conduction-band bottom, which frees 2.51 eV. The atoms then move, by 12.4 amu^½ Å in mass-weighted distance, and give 2.30 eV to phonons, so the emission peaks at 0.21 eV. Of that relaxation, 0.23 eV is the correction for the cell's size, mostly for the ions' polarisation beyond it. The motion and its forces are only those within the cell. By the forces that set off that motion, the phonons' mean energy is 45 meV, and so the Huang–Rhys factor is 51. That makes the band 0.76 eV wide at half its height in the cold, and 0.90 eV at 300 K. The two states' parabolas cross 0.00 eV up, which is the classical barrier to capture without light. Any error in HSE06's gap passes into these energies. Stiff modes rule the phonons' mean energy, and far softer ones the atoms' motion, so that Huang–Rhys factor can't be trusted. By these energies so much of what the capture frees goes to phonons that it would hardly give light, so its peak and width are only for information. The electron is taken from its band's edge, though by this method it first traps itself in this crystal, by 0.72 eV, which would lower the zero-phonon line by as much. In our tests in GaN, this method's emission peaks were 0.15 to 0.9 eV too low.", "The closed shell at a charge of +1 came out unstable beside a stable open one, from whose structure it wasn't started. So a lower form or spin of it may have been missed, and its energy and levels aren't settled.", "These numbers aren't settled, and are only for information. The charges that came out stable are +3, +2, 0 and −1. With the Fermi level at the valence-band top, the formation energy came out at 4.12 eV at a charge of +1. Counted from the valence-band top, the runs put the level (+2/0) at 1.48 eV.", "No charge more positive than +3 was calculated, though it may reach one, so a level may be missing, and the formation energy too high. At a charge of +3 it has moved so far that it is really an interstitial beside a vacancy. Only the nearest neighbours are listed, so longer bonds may be left out. HSE06 often makes so wide a gap too narrow, by a few tenths of an eV or, in the widest, by over 2 eV, so levels may lie further from one edge or both than is given, and one just inside the true gap may be missed. The edges' error also passes into the formation energies of charged states, and of those with a shallow or localised carrier."]}, "run_times": {"this_property": ["Our DFT code, r²SCAN single point (17 atoms, 36 k-points): 15 s on 4 vCPUs (AMD EPYC).", "Our DFT code, r²SCAN single point (17 atoms, 144 k-points): 12 s on 16 vCPUs (AMD EPYC).", "Our DFT code, r²SCAN single point with band energies, 3 runs (17 atoms, 36 k-points): from 8 s (bands at 30 k-points) to 17 s (bands at 131 k-points) on 16 vCPUs (AMD EPYC), summing to 35 s.", "Our DFT code, HSE06 single point with band energies (17 atoms, 24 k-points, bands at 5 k-points): 77 s on 16 vCPUs (AMD EPYC).", "Our DFT code, r²SCAN single point with band energies (17 atoms, 72 k-points, bands at 4 k-points): 8 s on 16 vCPUs (AMD EPYC).", "Our DFT code, r²SCAN DFPT Γ-point phonons, permittivity and Born charges with their ground state (17 atoms, 36 k-points, further k-points of its own for the field's response): 36 s on 16 vCPUs (AMD EPYC).", "pydefect, finite-size charge corrections, 33 runs: 2 to 3 s each on 4 vCPUs, summing to 74 s.", "Its runs, timed or not, include those on the perfect crystal, and any on an element, but not those behind its hull of competing phases."]}}